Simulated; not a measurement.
{"formula": "RbNiUS3", "space_group": "Cmcm", "property": "band gap", "method": {"name": "HSE06, without phonons or spin–orbit coupling", "program": "dft", "known_error": "We have no test on such magnets, and in our tests on four magnetic dioxides of actinides HSE06 missed the measured gap by 0.3 eV on average."}, "notes": ["HSE06 can open a false gap in a magnetic chalcogenide, pnictide or intermetallic compound of V, Cr, Fe, Co or Ni that is really a metal, or make a real gap far too wide: in one of our tests three times the measured one.", "HSE06 with spin–orbit coupling isn't set up here for magnets.", "Spin–orbit coupling, which is left out, splits a partly filled f shell, and may change this gap markedly.", "Coordinates of k are in the reciprocal axes of the conventional cell.", "The remaining notes are on the crystal's structure and ground state.", "A partly filled 5f shell has several states in r²SCAN, and a calculation can end in one that is up to 0.1 eV per atom above the lowest, with another gap and another ranking of the magnetic orders.", "The ground state's moments on uranium are the spins alone, without the orbital moments that spin–orbit coupling brings. The real moments on uranium, and their order, may be quite different, or they may vanish.", "r²SCAN puts the filled 5f levels of uranium too high and the empty ones too low, which can close a gap, and then makes its magnetic order unreliable.", "Without a U, r²SCAN can turn an insulating sulfide or selenide with moments into a metal, as r²SCAN did GaV₄S₈ in our tests, though most such metals had no gap in HSE06 either.", "r²SCAN can give a metal moments that are too large, or that the real one lacks, and can choose the wrong order."], "caution": "The crystal's structure or ground state is in some doubt; see the notes after the results.", "values": {"band_gap_eV": 1.82, "gap_type": "direct", "valence_top_at": "zone-boundary point k = (0, 1, 0)", "conduction_bottom_at": "zone-boundary point k = (0, 1, 0)", "least_direct_gap_eV": 1.82, "band_gap_with_spin_orbit_eV": null}, "structure": {"cell": {"a": 3.915, "b": 14.565, "c": 10.237}, "sites": [["Rb", "4c", 0, 0.2598, 0.25], ["Ni", "4c", 0, 0.5306, 0.25], ["U", "4a", 0, 0, 0], ["S", "4c", 0, 0.9481, 0.25], ["S", "8f", 0, 0.3819, 0.5667]], "relaxed_in": "r²SCAN", "starting_structure": "a calculated one from the Open Quantum Materials Database"}, "ground_state": {"method": "r²SCAN", "program": "dft", "energy_above_hull_meV_per_atom": 0, "band_gap_eV": 0.0, "band_gap_with_spin_orbit_eV": 0.0, "magnetic_order": "ferrimagnetic", "kind_of_order_is_decided_in_this_method": false}, "notes_on_the_results": {"notes": ["Both edges belong to the majority spin.", "The structure was relaxed as a metal's, since r²SCAN leaves it no gap.", "The remaining notes are on the crystal's structure and ground state.", "The magnetic order is undecided, since the lowest states are too close to rank with confidence."]}, "run_times": {"this_property": ["HSE06 single point with band energies (12 atoms, 81 k-points, bands at 10 k-points, spin-polarised): 29 min on 16 vCPUs (Intel Xeon).", "HSE06 single point with band energies (12 atoms, 81 k-points, bands at 10 k-points, spin-polarised): 7.1 min on 32 vCPUs (Intel Xeon).", "PBEsol+U single point, 2 runs (12 atoms, 10 k-points, spin-polarised): 26 s to 3.2 min each on 4 vCPUs (Intel Xeon).", "PBEsol+U search for the lowest filling of the orbitals (12 atoms, 10 k-points, spin-polarised, light settings): 58 s on 4 vCPUs (Intel Xeon).", "Together these used 12 vCPU-hours."]}}